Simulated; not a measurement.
{"film": "Mo", "face": "Mo(110)", "precursor": "MoCl5", "co_reactants": ["SiH(CH3)3"], "about": "A calculated cycle of thermal atomic layer deposition (ALD), in growth on one face of the film itself, so it says nothing of nucleation on another material. Its values are calculated, and use a measurement only where they say so. The precursor and the process may never have been tried, and volatility wasn't calculated. * marks an adsorbed species, (g) a gas and (s) a solid. Formulas show which atoms are joined, and no multiple bonds.", "caveat": "In rev-vdW-DF2's tests of this slab with Cl, CO and an adatom, a finer k-mesh than the energies' moved an energy of adsorption by up to 0.03 eV (1.5%), a wider cell (where the site was the same) by 0.02 eV (0.8%), and more held layers by 0.02 eV (0.9%), where the percentages are of those energies' mean size.", "series": ["Thermal ALD on Mo(110) with SiH(CH3)3, in which the metal's precursor changes", "Thermal ALD on Mo(110) from MoCl5, in which the co-reactant changes", "Thermal ALD from MoCl5 and SiH(CH3)3, in which the film or its face changes"], "conditions": "MoCl5 at 10 Pa for 2 s, then SiH(CH3)3 at 100 Pa for 10 s, each followed by 5 s in vacuum.", "method": {"slab": "The slab was cut from the crystal at rev-vdW-DF2's lattice (a = 3.149 Å), and is 6.7 Å thick, with its lowest 50% of atoms held.", "dft": "Plane-wave PAW DFT in our DFT code. Each adsorbed fragment and each step was calculated alone on a slab about 11 to 14 Å wide. Learned potentials proposed poses and paths, and rev-vdW-DF2 gave the structures and the adsorbates' harmonic vibrations. r²SCAN+rVV10, optB88-vdW and RPBE are single points on those. optB88-vdW is close kin to rev-vdW-DF2, so their agreement shows little. RPBE has no dispersion, and can leave a molecule unbound on those structures, which acts as a false barrier to its landing, so its kinetics means little for bulky precursors.", "network": "The steps were listed by rule: the loss of each ligand, the scissions of small fragments, chosen transfers of H and of ligands, and the ways to volatile products. A step outside that list may be faster. A metal complex or silane that any of our cycles doses is taken only in the pose in which it lands, even where a step makes it on the face. Some have a form that is lower by 0.2 to about 2 eV, so such a step can be far too slow. No step here joins C* to C2*, which can matter. ", "rates": "Harmonic transition-state theory, on the adsorbates' own modes less a saddle's lowest, with those under 50 cm⁻¹ raised to that, and ideal gases with their full entropy. There's no tunnelling, and equivalent paths count once. Diffusion and a molecule's landing in its adsorbed state are assumed to have no barrier. An atom joins or leaves a solid, with no barrier, as a bare adatom. On a flat face a lone one usually lies well above the solid, so the last ligand may leave more easily at a real step or island. A metal atom can also do so with one of the face's O, as at a kink, and in a further run with one halogen. Either can give etching, which may or may not be real. Where DFT's layers of a compound film's own elements, or of Al or Zn, gather into islands, atoms also pass straight between those and the solids, which can speed etching as well as growth, though a step's values are a lone adatom's. Other atoms first have to leave theirs.", "simulation": "Our own mean-field rate equations, with 15 sites a nm² and nothing fitted to measurements, ran from the clean face for up to 100 cycles. Residues can go on building up for thousands, so even a growth that isn't marked as still changing may later fall, or stop. By-products never return, one with a metal, Si or B but no C or H leaves no faster than its vapour pressure in that functional allows (where it isn't also a reactant, and the calculated solids and 100 Pa of O2 can make it up; RPBE's is often many powers of ten above the others', and can give false etching), and the face keeps its structure. In a cycle, residues stay on top and block the face, and a solid that their chemical potentials favour is only noted. The precursor was also run by itself, on the steps that all its cycles on this face share, and once more with its metal's carbides, nitrides, oxides and phosphides free to grow and one atomic layer of the film within reach. Any carbon of its own can also become graphite, with no barrier, in a third such run, and in no other. In those three its own O, and its N except on a nitride, are crowded as its other fragments are. No other solid has a surface of its own, so the model can miss the growth of an oxide that ends a real window. The cycles ended sooner only where they repeated exactly, or were very slow to integrate. Any others are marked as still changing if their deposit varied by over 5% plus 0.005 atoms a nm² in the last 30, unless they swing. A swing's mean can depend on the time steps. Si or B that nothing takes up stays adsorbed, so its dose limits itself by assumption. Bare foreign adatoms that are under 1e-20 a site name no solid, unless the face also holds islands of them, or bare carbon chains.", "crowding": "A fragment's binding weakens as in DFT's layers of it, or of one with the same two or more atoms other than H, and steeply beyond the densest, which a small cell can make too sharp for a large ligand. Any other, and NH3, is raised by the layer's spreading pressure times its van der Waals footprint, and if it's volatile by at most its binding. Any attraction in DFT's layers is left out, unless single atoms gather into islands. A gas with a calculated vapour pressure counts as volatile above 1e-4 Pa, a sharp switch that can itself start or stop the growth. Only this cycle's own layers lend their curves, so another cycle on this face may crowd the same fragment differently. A molecule that may lie on top of the layer takes almost no room, so one that evaporates slowly can pile up past a layer. A metal complex's saddle is raised as its reactants are, and any other by the mean of its two sides. There are no hydrogen bonds between unlike species, so NH3 and H2O are hindered too much. In 5678 of our rev-vdW-DF2 calculations of a fragment or a saddle in a layer of another, made after this rule was chosen, the mean rise was 0.52 eV, and 0.80 eV by this rule, whose mean error was 0.50 eV (77% of the rises' mean size). 40% of those layers were of O, CO, Cl or F, and 75% on pure metals. A full layer can jam, since a step's products need their whole size in it, which can give a false lack of growth. Growth can be very sensitive to those sizes: making one residue 7% smaller cut one cycle's a hundredfold, and giving fragments that differ only in H their own sizes, in place of one, moved some onsets by over 200 K, in several functionals alike. The model also assumes that H crowds only H, that bare metal atoms crowd only each other, that a co-reactant's own O, N, halogen, Si, B, Al or Zn species crowd only each other (but for O beside a halide or oxide precursor), and that all the rest crowd each other. In DFT's layers those groups do crowd each other. The assumption stands in for a real layer's defects and for reactions on top of it, so the groups' amounts can add up to more than a real face holds. One further run has a single group."}, "checks_against_measurements": ["This model missed our pass mark against published processes (70% of each outcome right, and temperatures within 50 K, better than guessing their median and 75% in order). So did an earlier version, whose cases guided its changes. It ran at its own doses, on flat faces, and is fitted to no case, but wasn't built blind to any. Growth counted, self-limited or not, at any temperature that the paper tried, unless one foreign solid stayed favoured. The figures are rev-vdW-DF2's. Its new cases are too few for a pass. Of 6 processes that grew the metal, it grew it in 3, but all of those are just old cases with one more dose. In 6 that grew an oxide or a nitride, it grew no metal, but nothing else either. For 7 precursors, its temperatures of decomposition were a mean 219 K from the published ones (42% of the absolute temperature; +162 K with its sign), or 120 K (23%; +40 K) if their carbon can become graphite, against 85 K for guessing their median. Many of the published ones are only upper bounds, and one is disputed. On the old cases, which are no test of the changes, it grew the metal in 19 of the 24 that did (RPBE in 4, and rev-vdW-DF2 in 2 if every adsorbate crowds every other), and wrongly in 3 of the 11 that didn't. It was off by 78 K (16%; +58 K) in 18 lowest reported temperatures of growth, against 47 K for guessing, and by 267 K (50%; +255 K) in 8 of decomposition, or 126 K (24%; +37 K) with graphite, against 86 K. Temperatures outside 50 to 650 °C count as those ends, and without graphite 9 of the 15 precursors didn't decompose below 650 °C. Most of the processes that grew the metal burn the ligands of Ru, Rh or Ir, and none confirms the model's growth from a chloride, or of a silicide or an aluminide.", "Against the tabulated enthalpies of 26 whole reactions of 12 precursors (halides, carbonyls and RuO₄), for each molecule of precursor, the mean absolute error was 1.57 eV (47% of the mean size) in rev-vdW-DF2, 1.59 (47%) in r²SCAN+rVV10, 1.94 (57%) in optB88-vdW and 1.76 (52%) in RPBE. Every one was too far uphill in every method, so the methods' spread doesn't show this error. VASP repeated three of them in all but RPBE, and was a further 0.05 to 0.36 eV uphill (2% to 13% of the error). In rev-vdW-DF2, 93 differences between them of over 0.3 eV (5.1 on average) were 15% off, and 95% had the right sign. So rev-vdW-DF2 missed our pass mark (0.5 eV and 15%). For 3 that burn two precursors' ligands, the mean absolute error was 5.53 eV (8.9% of the mean size) in rev-vdW-DF2, 4.46 (7.1%) in r²SCAN+rVV10, 5.67 (9.1%) in optB88-vdW and 4.88 (7.8%) in RPBE. So rev-vdW-DF2 missed our pass mark (the same).", "Against 15 barriers of small molecules on Ru, Rh, Ir and NiAl, derived from measurements (three are those of functionals that match molecular beams, one of them RPBE), the mean absolute error was 0.41 eV (46% of the mean size) in rev-vdW-DF2, 0.50 (55%) in r²SCAN+rVV10, 0.35 (39%) in optB88-vdW and 0.16 (18%) in RPBE. On average rev-vdW-DF2 put the 7 from the gas 0.56 eV (77%) too low, the 5 splittings on the surface 0.29 eV (31%) too low and the 3 recombinations 0.28 eV (22%) too high. In rev-vdW-DF2, 29 differences between them of over 0.2 eV (0.87 on average) were 58% off, and 86% had the right sign. So rev-vdW-DF2 missed our pass mark (0.2 eV and 25%, with differences under 50% off and 85% right in sign). RPBE met it. Trends between faces are barely tested. No measured case had a halogen, a precursor or a large ligand, or was on Mo or a silicide.", "Against 9 binding energies of H, O and small molecules on Ru, Rh and Ir, derived from measurements, the mean absolute error was 0.33 eV (29% of the mean size) in rev-vdW-DF2, 0.49 (43%) in r²SCAN+rVV10, 0.33 (29%) in optB88-vdW and 0.29 (25%) in RPBE. In rev-vdW-DF2, all of them were too strong. RPBE's error is mostly that of NH₃ and two alkanes, which it binds too weakly or not at all. In rev-vdW-DF2, 7 differences between them of over 0.2 eV (0.61 on average) were 25% off, and 100% had the right sign. So rev-vdW-DF2 missed our pass mark (0.2 eV and 25%, with differences under 50% off and 85% right in sign). Trends between faces are barely tested. No measured case had a halogen, a precursor or a large ligand, or was on Mo or a compound."], "this_network": {"fragments": 57, "steps": {"with a saddle": 65, "with no saddle on their lowest proposed path": 5, "with an estimated top": 11, "dropped, since a fragment of theirs falls apart by itself": 6, "left out for want of a value": 2}, "layers": 11, "left_out": ["MoCl* + H* → Mo* + HCl*", "SiCl* + H* → HCl* + Si*"]}, "how_steps_are_given": "Each functional's list is the reaction energy and the barrier (electronic, in eV), and log10 of the rate constant per second at 200, 300 and 400 °C. All are for the bare face, and count from reactants that lie apart, so crowding changes them. A rate is the constant times each reactant's coverage, and a landing's is for one site at its dose's pressure. The bonds and the prefactor are rev-vdW-DF2's, and the prefactor goes with the electronic barrier at 300 °C. The lists of fastest steps rank only scissions, chosen transfers and desorption, and not additions or most other reverse steps, which may be faster.", "cycle": {"simulation": "rev-vdW-DF2's at 400 °C", "outcome": "no growth of Mo, with solid C favoured", "route": "A closed route for one unit of film, which doesn't run at any useful rate. It's pieced together from the commonest steps in any of that simulation's cycles, with a preference for taking up a co-reactant and for ordinary by-products.", "net": {"reaction": "MoCl5(g) + 5 SiH(CH3)3(g) → Mo(s) + 5 SiCl(CH3)3(g) + 5/2 H2(g)", "electronic energy, and free energy at 200, 300 and 400 °C with each gas at 1 bar, in eV": {"rev-vdW-DF2": [-4.47, -5.13, -5.25, -5.38], "r²SCAN+rVV10": [-4.6, -5.26, -5.38, -5.51], "optB88-vdW": [-4.26, -4.92, -5.04, -5.17], "RPBE": [-3.98, -4.64, -4.77, -4.89]}, "agreement": "The functionals agree on the sign at 300 °C, where they differ by up to 0.61 eV, or 12% of its mean size.", "by_other_methods": {"about": "Enthalpy at 298 K, partly from measurement. The gases and the solid's free atoms are in each method, in Gaussians, with rev-vdW-DF2's vibrations. The atoms condense by their elements' measured enthalpies of sublimation (CRC Handbook, 2000), and a compound forms from its elements in rev-vdW-DF2. It has no spin–orbit coupling, whose lowering of a heavy atom would put deposition further downhill. No rate or simulation uses it. Against the tabulated enthalpies of 12 reductions of gaseous halides and oxides by H₂, the mean absolute error was 0.46 eV (20% of the mean size) in ωB97M-V, 0.55 (23%) in ωB97M(2) and 0.35 (15%) in CCSD(T). So ωB97M-V missed our pass mark (0.5 eV and 15%). On the 26 reactions by which the slabs' methods were checked, the mean absolute error was 0.72 eV (21% of the mean size) in ωB97M-V, 0.85 (25%) in ωB97M(2) and 0.32 (9.4%) in CCSD(T). On the 3 that burn ligands, the mean absolute error was 1.68 eV (2.7% of the mean size) in ωB97M-V, 1.68 (2.7%) in ωB97M(2) and 0.32 (2.1%) in CCSD(T) (on the 1 that gave a value). No scored case had Rh or Ir.", "enthalpy_at_25_°C_eV": {"CCSD(T)": -6.18, "ωB97M-V": -6.42, "ωB97M(2)": -5.85}}}, "doses": [{"dose": "MoCl5", "sum": "MoCl5(g) → Mo(s) + 5 Cl*", "steps": [{"step": "MoCl5(g) → MoCl5*", "rev-vdW-DF2": [-6.33, 0.0, 3.7, 3.6, 3.6], "r²SCAN+rVV10": [-6.95, 0.0, 3.7, 3.6, 3.6], "optB88-vdW": [-6.17, 0.0, 3.7, 3.6, 3.6], "RPBE": [-4.09, 0.0, 3.7, 3.6, 3.6]}, {"step": "MoCl5* → MoCl2* + 3 Cl*, with no saddle by assumption", "note": "Many starts of MoCl5* fell apart as they relaxed on the learned potential PET-MAD, so the simulation lets it split and rejoin with no saddle, beside any path that has one. DFT didn't test that.", "reaction_energy_eV": {"rev-vdW-DF2": -2.35, "r²SCAN+rVV10": -2.27, "optB88-vdW": -2.41, "RPBE": -2.51}}, {"step": "MoCl2* → MoCl* + Cl*", "rev-vdW-DF2": [0.04, 0.38, 8.8, 9.5, 10.0], "r²SCAN+rVV10": [-0.01, 0.35, 9.1, 9.8, 10.2], "optB88-vdW": [0.06, 0.4, 8.6, 9.3, 9.9], "RPBE": [0.11, 0.49, 7.7, 8.6, 9.2], "bonds_at_the_saddle": "Mo–Cl 2.88 Å", "log10_prefactor": 12.8}, {"step": "MoCl* → Mo* + Cl*", "rev-vdW-DF2": [-0.3, 0.09, 11.7, 11.9, 12.0], "r²SCAN+rVV10": [-0.32, 0.08, 11.8, 12.0, 12.1], "optB88-vdW": [-0.28, 0.09, 11.7, 11.9, 12.0], "RPBE": [-0.19, 0.14, 11.2, 11.5, 11.6], "bonds_at_the_saddle": "Mo–Cl 2.72 Å", "log10_prefactor": 12.7}, {"step": "Mo* → Mo(s)", "reaction_energy_eV": {"rev-vdW-DF2": -1.12, "r²SCAN+rVV10": -1.18, "optB88-vdW": -1.03, "RPBE": -0.99}}]}, {"dose": "SiH(CH3)3", "sum": "5 SiH(CH3)3(g) + 5 Cl* → 5 SiCl(CH3)3(g) + 5/2 H2(g)", "steps": [{"step": "SiH(CH3)3(g) → SiH(CH3)3*", "times": "5", "rev-vdW-DF2": [-0.42, 0.0, 5.0, 4.9, 4.9], "r²SCAN+rVV10": [-0.55, 0.0, 5.0, 4.9, 4.9], "optB88-vdW": [-0.48, 0.0, 5.0, 4.9, 4.9], "RPBE": [0.44, 0.44, -2.6, -1.7, -1.0]}, {"step": "SiH(CH3)3* → Si(CH3)3* + H*, with no saddle by assumption", "times": "5", "note": "Many starts of SiH(CH3)3* fell apart as they relaxed on the learned potential PET-MAD, so the simulation lets it split and rejoin with no saddle, beside any path that has one. DFT didn't test that.", "reaction_energy_eV": {"rev-vdW-DF2": -1.48, "r²SCAN+rVV10": -1.64, "optB88-vdW": -1.29, "RPBE": -1.11}}, {"step": "Si(CH3)3* + Cl* → SiCl(CH3)3*", "times": "5", "rev-vdW-DF2": [1.63, 1.99, -7.7, -3.9, -1.2], "r²SCAN+rVV10": [1.81, 2.19, -9.8, -5.7, -2.7], "optB88-vdW": [1.45, 1.88, -6.5, -2.9, -0.4], "RPBE": [1.03, 1.64, -4.0, -0.9, 1.4], "bonds_at_the_saddle": "Si–Cl 2.46 Å", "log10_prefactor": 13.6}, {"step": "SiCl(CH3)3* → SiCl(CH3)3(g)", "times": "5", "rev-vdW-DF2": [0.68, 0.68, 9.2, 10.3, 11.0], "r²SCAN+rVV10": [0.79, 0.79, 8.0, 9.3, 10.2], "optB88-vdW": [0.77, 0.77, 8.3, 9.6, 10.4], "RPBE": [-0.2, 0.0, 13.0, 13.1, 13.1], "log10_prefactor": 16.3}, {"step": "2 H* → H2*, with no saddle by assumption", "times": "5/2", "note": "Many starts of H2* fell apart as they relaxed on the learned potential PET-MAD, so the simulation lets it split and rejoin with no saddle, beside any path that has one. DFT didn't test that.", "reaction_energy_eV": {"rev-vdW-DF2": 1.01, "r²SCAN+rVV10": 1.13, "optB88-vdW": 0.99, "RPBE": 0.95}}, {"step": "H2* → H2(g)", "times": "5/2", "rev-vdW-DF2": [0.4, 0.4, 10.5, 11.1, 11.6], "r²SCAN+rVV10": [0.49, 0.49, 9.5, 10.3, 10.9], "optB88-vdW": [0.35, 0.35, 11.0, 11.6, 11.9], "RPBE": [0.21, 0.21, 12.6, 12.8, 13.0], "log10_prefactor": 14.7}]}]}, "competing_reactions": {"fastest_steps_of_each_reactant_and_ligand": {"MoCl5*": [{"step": "MoCl5* → MoCl2* + 3 Cl*, with no saddle by assumption", "values": "as above"}, {"step": "MoCl5* → MoCl4* + Cl*", "note": "Its top isn't a converged saddle, but is held where a learned potential's was. In DFT further bonds parted beyond its top.", "rev-vdW-DF2": [-1.35, 0.0, 12.5, 12.5, 12.4], "r²SCAN+rVV10": [-1.32, 0.11, 11.2, 11.4, 11.5], "optB88-vdW": [-1.41, 0.0, 13.0, 12.9, 12.8], "RPBE": [-1.34, 0.0, 13.0, 13.0, 12.9], "log10_prefactor": 12.5}, {"step": "MoCl5* → MoCl5(g)", "rev-vdW-DF2": [6.33, 6.33, -48.5, -36.9, -28.8], "r²SCAN+rVV10": [6.95, 6.95, -55.1, -42.4, -33.4], "optB88-vdW": [6.17, 6.17, -46.8, -35.5, -27.6], "RPBE": [4.09, 4.09, -24.6, -17.2, -12.0], "log10_prefactor": 18.7}], "SiH(CH3)3*": [{"step": "SiH(CH3)3* → Si(CH3)3* + H*, with no saddle by assumption", "values": "as above"}, {"step": "SiH(CH3)3* → SiH(CH3)3(g)", "rev-vdW-DF2": [0.42, 0.42, 11.4, 12.1, 12.6], "r²SCAN+rVV10": [0.55, 0.55, 10.1, 11.0, 11.6], "optB88-vdW": [0.48, 0.48, 10.8, 11.6, 12.1], "RPBE": [-0.44, 0.0, 13.0, 13.1, 13.1], "log10_prefactor": 15.8}, {"step": "SiH(CH3)3* → Si(CH3)3* + H*", "note": "Its top isn't a converged saddle, but is held where a learned potential's was.", "rev-vdW-DF2": [-1.48, 0.17, 9.8, 10.1, 10.2], "r²SCAN+rVV10": [-1.64, 0.15, 10.0, 10.2, 10.4], "optB88-vdW": [-1.29, 0.22, 9.2, 9.6, 9.8], "RPBE": [-1.11, 0.32, 8.2, 8.7, 9.1], "log10_prefactor": 11.5}]}, "the_precursor_alone": {"about": "One dose and purge of the precursor on the clean face at 400 °C, in rev-vdW-DF2's simulation.", "gases_given_off_less_taken_up_per_nm2": {"MoCl5(g)": -460, "MoCl4(g)": 460, "Cl2(g)": 230, "Cl(g)": 0.0086}, "left_on_each_nm2": {"Cl*": 11}, "doubt": "For its gases to leave at 400 °C, the model's crowding has to weaken their binding: MoCl4's by at least 3.1 eV and Cl2's by at least 3.7 eV. On a real face they may stay, or react in another way.", "one_of_its_routes": "MoCl5(g) → MoCl4(g) + 1/2 Cl2(g)", "steps": [{"step": "MoCl5(g) → MoCl5*", "values": "as above"}, {"step": "MoCl5* → MoCl4* + Cl*", "values": "as above"}, {"step": "MoCl4* → MoCl4(g)", "rev-vdW-DF2": [5.74, 5.74, -42.1, -31.6, -24.3], "r²SCAN+rVV10": [5.91, 5.91, -43.9, -33.1, -25.5], "optB88-vdW": [5.64, 5.64, -41.0, -30.7, -23.5], "RPBE": [3.59, 3.59, -19.2, -12.7, -8.2], "log10_prefactor": 18.9}, {"step": "2 Cl* → Cl2(g)", "times": "1/2", "note": "No minimum was found for Cl2*, whose pieces stand for it.", "rev-vdW-DF2": [6.01, 6.01, -47.2, -36.2, -28.5], "r²SCAN+rVV10": [6.52, 6.52, -52.7, -40.7, -32.3], "optB88-vdW": [6.01, 6.01, -47.2, -36.2, -28.5], "RPBE": [5.07, 5.07, -37.2, -28.0, -21.5], "log10_prefactor": 16.6}]}, "by_thermodynamics": {"about": "Each reactant's most favourable overall reaction by itself or with the film, whatever its rate, among the calculated solids and this network's gases, by rev-vdW-DF2's free energy at 300 °C.", "MoCl5": {"reaction": "3/2 Mo(s) + MoCl5(g) → 5/2 MoCl2(s)", "electronic energy, and free energy at 200, 300 and 400 °C with each gas at 1 bar, in eV": {"rev-vdW-DF2": [-3.11, -1.89, -1.65, -1.41], "r²SCAN+rVV10": [-3.41, -2.19, -1.95, -1.71], "optB88-vdW": [-3.35, -2.12, -1.88, -1.64], "RPBE": [-1.74, -0.52, -0.28, -0.04]}, "agreement": "The functionals agree on the sign at 300 °C, where they differ by up to 1.67 eV, or 116% of its mean size."}, "SiH(CH3)3": {"reaction": "9 Mo(s) + SiH(CH3)3(g) → Mo3Si(s) + 3 Mo2C(s) + 5 H2(g)", "electronic energy, and free energy at 200, 300 and 400 °C with each gas at 1 bar, in eV": {"rev-vdW-DF2": [-0.71, -3.59, -4.0, -4.42], "r²SCAN+rVV10": [-0.13, -3.01, -3.42, -3.84], "optB88-vdW": [-0.32, -3.21, -3.61, -4.04], "RPBE": [0.43, -2.45, -2.85, -3.28]}, "agreement": "The functionals agree on the sign at 300 °C, where they differ by up to 1.15 eV, or 33% of its mean size."}}, "decomposition_in_the_gas": {"method": "Single points in Gaussian bases in our DFT code, on PBE0-D3(BJ) structures, for the single steps that a search with the learned potential OrbMol-v2 found likeliest. Saddles have transition-state theory's rates, and bonds that break without one a ceiling, from rejoining at every collision. The rates are for 10 Pa of the vapour in 100 Pa of N2, and are forward ones alone, so less is lost where the products rejoin. Surfaces, chains and routes of several steps aren't counted, and can be far faster. Against 5 measured rates of silanes' and aluminium alkyls' eliminations at high pressure, the rates were off by a mean factor of 18.1 in ωB97M-V, 19.8 in PBE0-D3(BJ) and 86.0 in r²SCAN-D4. As free-energy barriers, in ωB97M-V, 8 differences between them of over 0.2 eV (0.68 on average) were 29% off, and 100% had the right sign. So ωB97M-V missed our pass mark (tenfold, with differences under 50% off and 85% right in sign). No transition metal's rate was checked, nor the slowing at low pressure. These rates aren't in the simulation.", "MoCl5": {"fastest_at_400_°C": "MoCl5 → MoCl4 + Cl", "log10 of a ceiling on the calculated channels' forward rate per second at 200, 300 and 400 °C": {"ωB97M-V": [-2.2, 0.4, 2.0], "PBE0-D3(BJ)": [-3.7, -0.8, 1.1], "r²SCAN-D4": [-5.9, -2.4, -0.1], "ωB97M(2)": [-4.0, -1.0, 0.9], "CCSD(T)": [-3.0, -0.3, 1.5]}}, "SiH(CH3)3": {"fastest_at_400_°C": "SiH(CH3)3 → Si(CH3)2 + CH4", "log10 of the calculated channels' forward rate per second at 200, 300 and 400 °C": {"ωB97M-V": [-21.5, -15.3, -10.8], "PBE0-D3(BJ)": [-20.0, -14.0, -9.5], "r²SCAN-D4": [-19.3, -13.0, -8.4], "ωB97M(2)": [-22.0, -15.7, -11.0], "CCSD(T)": [-21.1, -14.9, -10.3]}}}}, "simulated_growth": {"about": "Simulated every 25 °C. Growth is the metal's atoms a nm² in the last cycle, and counts from 0.15. It's unlimited, as in chemical vapour deposition, if it's over 30 or if a dose of the precursor by itself still deposits over a quarter as much after 200 to 1,900 s of it, on the shared steps, which lack any traps or routes that this cycle's add. That deposit may then still be changing, by tenfold or more. What one reactant deposits otherwise is named at about that share, and etching is a net loss of the metal. Such rates assume an endless supply of gas. Self-limited growth needn't be saturated, since the cycle may clear the residues that stop a reactant by itself. A window is where growth is self-limited, the metal's share of the deposit is within 9 at.% of the film's, the precursor doesn't go on depositing with its residues, and no foreign solid is named. One is named only if it's favoured at the end of every dose (in unlimited growth, of the precursor's), among the elements and the incomplete set of compounds, nearly all binary, that were calculated. The face also has to hold over one atom a nm² of each of its foreign elements, even if only in whole ligands, so a solid may be favoured within a window too. Of several, the one that gains most for each of its atoms is named, though another may be more stable. Where the cycles swing, and no solid passes that test in all of them, one that passes it in over half of them is named. All four functionals put every checked deposition from a halide, a carbonyl or RuO4 too far uphill, by about half of its enthalpy's mean size, so a lack of growth, or etching, may be false even where they agree.", "doubt": "MoCl4 leaves as fast as its vapour pressure in the model allows at 50 °C in optB88-vdW. That rate is an upper bound, and the pressure can be several powers of ten off, so any etching, onset or end of growth there is unsure. Near or below the simulated amounts of C*, DFT's layers rebuild the face or react, so their saturation is unsure, and a real face may go on reacting.", "rev-vdW-DF2": {"outcomes": {"50 to 650 °C": "no growth of Mo, with solid C favoured"}, "°C": [100, 150, 200, 250, 300, 350, 400], "Mo in a cycle": [0, 0, 0, 0, 0, 0, 0], "Mo from the precursor alone": [0, 0, 0, 0, 0, 0, 0], "where_the_layer_swings_from_cycle_to_cycle_so_that_the_last_ones'_mean_is_given": "575 to 625 °C", "at_400_°C_where_the_cycles_give_no_growth": {"left_on_each_nm2": {"C2*": 6.7, "SiCH3*": 6.3, "C*": 0.86, "SiCl*": 0.27}}}, "r²SCAN+rVV10": {"outcomes": {"50 to 650 °C": "no growth of Mo, with solid C favoured"}, "°C": [100, 150, 200, 250, 300, 350, 400], "Mo in a cycle": [0, 0, 0, 0, 0, 0, 0], "Mo from the precursor alone": [0, 0, 0, 0, 0, 0, 0], "where_the_layer_swings_from_cycle_to_cycle_so_that_the_last_ones'_mean_is_given": "550 to 650 °C", "at_400_°C_where_the_cycles_give_no_growth": {"left_on_each_nm2": {"C2*": 7.0, "SiCH3*": 6.0, "SiCl*": 0.69, "C*": 0.39}}}, "optB88-vdW": {"outcomes": {"50 °C": "no growth of Mo, with solid C favoured", "75 °C": "no growth of Mo, with solid MoCl2 favoured", "100 to 650 °C": "no growth of Mo, with solid C favoured"}, "°C": [100, 150, 200, 250, 300, 350, 400], "Mo in a cycle": [0, 0, 0, 0, 0, 0, 0], "Mo from the precursor alone": [0, 0, 0, 0, 0, 0, 0], "where_the_layer_swings_from_cycle_to_cycle_so_that_the_last_ones'_mean_is_given": "600 to 650 °C", "at_400_°C_where_the_cycles_give_no_growth": {"left_on_each_nm2": {"C2*": 6.6, "SiCH3*": 6.6, "C*": 1.0}}}, "RPBE": {"outcomes": {"50 to 250 °C": "no growth of Mo, with solid MoCl2 favoured", "275 to 300 °C": "no growth of Mo", "325 to 650 °C": "no growth of Mo, with solid C favoured"}, "°C": [100, 150, 200, 250, 300, 350, 400], "Mo in a cycle": [0, 0, 0, 0, 0, -0.088, 0], "Mo from the precursor alone": [0, 0, 0, 0, 0, 0, -0.21], "still_changing_in_the_last_cycle": "350 to 375 °C", "at_400_°C_where_the_cycles_give_no_growth": {"left_on_each_nm2": {"C2*": 6.9, "SiCl*": 1.1, "SiCH3*": 0.95, "C*": 0.56}}}, "rev-vdW-DF2, if every adsorbate crowds every other": {"50 to 500 °C": "no growth of Mo, with solid MoCl2 favoured", "525 °C": "no growth of Mo", "550 to 625 °C": "etching", "650 °C": "etching, with solid MoC favoured"}, "rev-vdW-DF2, if a metal atom can join or leave the film with one halogen, as at a kink": {"50 to 650 °C": "no growth of Mo, with solid C favoured"}}, "one_simulated_cycle": {"about": "Cycle 4 of rev-vdW-DF2's simulation at 400 °C, on each nm². Only the largest amounts are given.", "doses": [{"dose": "MoCl5", "gases_given_off_less_taken_up": {"MoCl5(g)": -16, "MoCl4(g)": 16, "SiCl3CH3(g)": 2.9, "SiCl2(g)": 0.6, "Cl2(g)": 0.22, "CH3(g)": 0.19}, "left_after_its_purge": {"C2*": 6.7, "SiCl2CH3*": 3.2, "C*": 0.86}}, {"dose": "SiH(CH3)3", "gases_given_off_less_taken_up": {"SiH(CH3)3(g)": -9.7, "CH3(g)": 7.1, "SiCl(CH3)3(g)": 6.2, "H2(g)": 4.8, "CH4(g)": 0.17, "C2H2(g)": 0.037, "SiCl2(g)": 0.0053}, "left_after_its_purge": {"C2*": 6.7, "SiCH3*": 6.3, "C*": 0.86, "SiCl*": 0.27, "Si*": 0.13}}]}, "simulated_window_up_to_400_°C": {"rev-vdW-DF2": "none", "r²SCAN+rVV10": "none", "optB88-vdW": "none", "RPBE": "none", "agreement": "No functional has one.", "rev-vdW-DF2, if every adsorbate crowds every other": "none", "rev-vdW-DF2, if the steps whose tops weren't found have no barrier": "none", "rev-vdW-DF2, if a metal atom can join or leave the film with one halogen, as at a kink": "none"}}